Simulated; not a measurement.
{"formula": "ZrNb2Ge2", "space_group": "P4/mbm", "property": "Bader charges", "method": {"name": "r²SCAN, with Bader's analysis of the density", "program": "our DFT code", "known_error": "In our tests on over 100 crystals, our DFT code's and VASP's mean charges of an element differed by 0.01 e in the median, and by about 0.3 e at most, in perchlorates, where our DFT code's match a calculation with all the electrons."}, "notes": ["A Bader charge is not an oxidation state: in a salt it's usually smaller, and in an alloy it also counts how the atoms share the space.", "Our own script averages the atoms' charges, and gives any maximum of the density on a bond between two like atoms of a non-metal or metalloid to those atoms.", "Electrons between the atoms, as in an electride, count as an atom's unless the density has a maximum there."], "values": {"mean_charges_e": {"Zr": 1.21, "Nb": 0.64, "Ge": -1.25}, "mean_basin_volumes_Å3": {"Zr": 15.4, "Nb": 17.0, "Ge": 19.1}}, "structure": {"cell": {"a": 7.02, "c": 3.555}, "sites": [["Zr", "2a", 0, 0, 0], ["Nb", "4h", 0.1682, 0.6682, 0.5], ["Ge", "4g", 0.3702, 0.8702, 0]], "relaxed_in": "r²SCAN", "starting_structure": "a calculated one from the Alexandria database"}, "ground_state": {"method": "r²SCAN", "program": "our DFT code", "energy_above_hull_meV_per_atom": 99, "magnetic_order": "none"}, "run_times": {"this_property": ["Our DFT code, r²SCAN single point with Bader charges (10 atoms, 504 k-points): 27 s on 4 vCPUs (Intel Xeon)."]}}